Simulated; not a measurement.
{"formula": "YRhIn", "space_group": "P-62m", "property": "surface energy and work function", "of": {"face": "(0 0 0 1)", "terminations": ["Rh2In3, with Y3Rh at 1.96 Å beneath it as cut", "Y3Rh, with Rh2In3 at 1.96 Å beneath it as cut"]}, "method": {"name": "r²SCAN on a slab", "program": "dft", "known_error": "In our r²SCAN tests, work functions were 0.2 eV too low on average and up to 0.7 (37 faces of 16 crystals), and five elements' mean surface energies within 21% of measurement; compounds' are untested."}, "notes": ["The surface stress is rough: in our test on one face of a metal, it went from 0.8 to 1.9 N/m with the mesh and the thickness.", "The cut breaks 18.6 Y–In (3.20 to 3.31 Å), 12.4 Y–Rh (3.00 Å) and 6.2 Rh–In (2.74 Å) bonds per nm², for the two new faces together.", "The slab's two sides differ, so its energy and stress are their means, and any pair of numbers is in the order of the terminations.", "The slab is bare and stoichiometric. A learned potential (PET-OMat) chose its cut and starting positions, from which r²SCAN relaxed it, with its middle held. A reconstruction may have been missed, and no other thickness was tried.", "The remaining notes are on the crystal's structure and ground state.", "A real form can lie above another if it is made at high pressure or temperature. DFT can also misrank two forms, as r²SCAN puts rutile above anatase, and hcp Co above bcc."], "caution": "The crystal's structure or ground state is in some doubt; see the notes after the results.", "values": {"mean_surface_energy_J_per_m2": 1.37, "work_function_eV": [4.13, 3.22], "mean_tensile_surface_stress_averaged_over_directions_N_per_m": 0.8, "outer_atoms_move_out_from_slab_middle_A": [{"Rh": -0.28, "In": 0.03}, {"Y": -0.13, "Rh": -0.06}]}, "structure": {"cell": {"a": 7.484, "c": 3.921}, "sites": [["Y", "3f", 0.407, 0, 0], ["Rh", "1a", 0, 0, 0], ["Rh", "2d", "1/3", "2/3", 0.5], ["In", "3g", 0.7443, 0, 0.5]], "relaxed_in": "r²SCAN", "starting_structure": "a calculated one from the Materials Project", "slab": {"atoms": 27, "thickness_A": 11.8, "surface_cell": {"a": 7.48, "b": 7.48, "gamma": 120.0}}}, "ground_state": {"method": "r²SCAN", "program": "dft", "energy_above_hull_meV_per_atom": 6, "magnetic_order": "none"}, "notes_on_the_results": {"notes": ["The remaining notes are on the crystal's structure and ground state.", "The crystal lies 6 meV per atom above another structure of this formula, one built by analogy with a form of LuRhIn, in space group Pnma."]}, "run_times": {"this_property": ["The learned potential PET-OMat, first guess at the structure, which DFT may not use (9 atoms): 9 s on 4 vCPUs (Intel Xeon).", "The learned potential PET-OMat, screening and relaxations of candidate slabs, 3 runs (at most 112 atoms): from 22 s (1 face) to 3.4 min (10 faces) on 16 vCPUs (AMD EPYC), summing to 4.6 min.", "r²SCAN relaxation in a fixed cell, 3 runs (cell with vacuum, 5 steps): from 33 s (18 atoms, 50 k-points) to 68 s (36 atoms, 25 k-points) on 16 vCPUs (AMD EPYC), summing to 2.2 min.", "r²SCAN single point, 3 runs (cell with vacuum): from 33 s (27 atoms, 64 k-points) to 71 s (36 atoms, 49 k-points) on 16 vCPUs (AMD EPYC), summing to 2.5 min.", "r²SCAN single point, 3 runs (9 atoms): from 33 s (1,088 k-points) to 2.8 min (1,120 k-points) on 4 vCPUs (AMD EPYC), summing to 4.9 min.", "Together these used 2.8 vCPU-hours.", "These runs were for 3 cuts of its faces together."]}}